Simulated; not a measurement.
{"formula": "RuAu2Zn5", "space_group": "I4/mmm", "property": "Mössbauer parameters", "of": {"nucleus": "99Ru"}, "method": {"name": "r²SCAN", "program": "dft", "known_error": "In our tests its isomer shifts missed 11 measured ones by 0.06 mm/s on average, of a range of 1.9."}, "notes": ["The parameters are for atoms at rest. Velocities are for the γ ray of 89.4 keV. The coupling is eQVzz, for the excited level's tabulated quadrupole moment Q of +231 mb (Stone, IAEA, INDC(NDS)-0833, 2021).", "The isomer shift is against Ru metal, from the density at the nucleus by a straight line that is fitted to the measured shifts of 11 sites. Four of those are complex ions, which we calculated in salts of our own choice. We haven't compared this nucleus's calculated couplings with measured ones.", "Spin–orbit coupling is left out, which can move the gradients at and beside Au. In our tests it moved some heavy elements' by next to nothing, and Bi's in Bi₂Se₃ by over half."], "caution": "Some of these results are doubtful; see the notes after them.", "values": {"sites": {"Ru": {"isomer_shift_mm_per_s": -0.67, "quadrupole_coupling_mm_per_s": -0.1, "Vzz_1e21_V_per_m2": -1.24, "asymmetry": 0, "Vzz_axis": "along c"}}}, "structure": {"cell": {"a": 3.973, "c": 14.826}, "sites": [["Ru", "2a", 0, 0, 0], ["Au", "4e", 0, 0, 0.236], ["Zn", "2b", 0, 0, 0.5], ["Zn", "8g", 0, 0.5, 0.1171]], "relaxed_in": "r²SCAN", "starting_structure": "a calculated one from the Alexandria database"}, "ground_state": {"method": "r²SCAN", "program": "dft", "energy_above_hull_meV_per_atom": 29, "magnetic_order": "none"}, "notes_on_the_results": {"notes": ["At Ru, a coarser mesh of k-points changes the quadrupole coupling by 0.01 mm/s.", "By Löwdin's projections, Ru's d orbitals hold 8.11 electrons, and dxy + dx²−y² − (dxz + dyz)/2 − dz² is +0.03, with z along the axis of Vzz. These counts move charge from anions to cations, so they compare only between sites with like neighbours, and to about 0.03 electron. A positive imbalance makes Vzz more positive, but uneven p orbitals, which aren't counted, often outweigh it."]}, "run_times": {"this_property": ["r²SCAN single point with electric field gradients (8 atoms, 3,456 k-points): 18 s on 16 vCPUs (AMD EPYC).", "r²SCAN single point with electric field gradients (8 atoms, 1,728 k-points): 32 s on 4 vCPUs (AMD EPYC).", "r²SCAN single point (8 atoms, 800 k-points): 24 s on 4 vCPUs (AMD EPYC).", "Together these used 8.5 vCPU-minutes."]}}